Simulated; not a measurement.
{"formula": "KAlGeO4", "space_group": "P6_3", "property": "effective masses", "method": {"name": "r²SCAN without spin–orbit coupling or phonons, as the bare bands' conductivity masses, averaged over each edge's carriers at 300 K", "program": "The DFT code and BoltzTraP2 26.3.1", "known_error": "We have no test on bands as narrow as its holes', whose masses depend strongly on the functional, and whose real carriers often hop as small polarons, while in our tests the electrons' masses of 12 semiconductors were 8% off HSE06's."}, "notes": ["A carrier's mass is the harmonic mean over directions.", "The distance to the next band is the least at one k-point, among the states within 0.1 eV of the edge.", "Coordinates of k are in the reciprocal axes of the conventional cell.", "The remaining notes are on the crystal's structure and ground state.", "The gap in r²SCAN is typically 20 to 30% too narrow, by our tests."], "values": {"electron_mass_mₑ": 0.48, "electron_masses_by_direction_mₑ": {"in the ab plane": 0.47, "along c": 0.5}, "electron_density_of_states_mass_mₑ": 0.47, "effective_density_of_conduction_states_at_300_K_per_cm3": 8.1e+18, "conduction_bottom_at": "Γ", "distance_to_the_next_conduction_band_eV": 1.62, "hole_mass_mₑ": 3.5, "hole_masses_by_direction_mₑ": {"in the ab plane": 8.7, "along c": 1.6}, "hole_density_of_states_mass_mₑ": 6.4, "effective_density_of_valence_states_at_300_K_per_cm3": 4.1e+20, "valence_top_at": "near k = (0, 0, 0.3)", "distance_to_the_next_valence_band_eV": 0.0}, "structure": {"cell": {"a": 5.234, "c": 9.041}, "sites": [["K", "2a", 0, 0, 0], ["Al", "2b", "1/3", "2/3", 0.1897], ["Ge", "2b", "1/3", "2/3", 0.8061], ["O", "2b", "1/3", "2/3", 0.998], ["O", "6c", -0.0008, 0.3658, 0.2485]], "relaxed_in": "r²SCAN", "starting_structure": "a calculated one from the Open Quantum Materials Database"}, "ground_state": {"method": "r²SCAN", "program": "dft", "energy_above_hull_meV_per_atom": 11, "magnetic_order": "none"}, "notes_on_the_results": {"notes": ["The remaining notes are on the crystal's structure and ground state.", "The crystal lies 11 meV per atom above another structure of this formula, one from the Materials Project in space group P6_3 too but with its atoms arranged differently."]}, "run_times": {"this_property": ["r²SCAN single point with band energies, 2 runs (14 atoms, 75 k-points): 11 s (bands at 36 k-points) and 11 s (bands at 1 k-point) on 4 vCPUs.", "r²SCAN single point with band energies, 5 runs (14 atoms, 75 k-points): from 8 s (bands at 255 k-points) to 15 s (bands at 320 k-points) on 16 vCPUs, summing to 58 s.", "BoltzTraP2, band interpolation and Boltzmann transport (14 atoms, 5 bands, 766 irreducible k-points): 42 s on 4 vCPUs (Intel Xeon).", "Together these used 20 vCPU-minutes."]}}